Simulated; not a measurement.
{"formula": "FeTiO3", "space_group": "R-3", "property": "how the gap and the moments change with volume and pressure", "method": {"name": "a calculation under pressure, starting from the crystal as relaxed in revPBE", "program": "our DFT code", "run_in": "revPBE", "as_run": ["Our DFT code calculated the response to pressure, in revPBE."], "in_general": "The crystal is held at 2% less and more volume, or 1% if its gap is narrow, with its shape and atoms relaxed, in the ground state's own method and magnetic order. The gap is that method's own, and not a hybrid's. No slope counts where the two sides differ widely, as when another band edge or spin state takes over. Our DFT code or VASP gives each cell's forces, stress, moments and levels. Our DFT code relaxes the atoms, and our own scripts do so for VASP, whose stress they correct for its cutoff. They also choose the cells and take differences.", "caveats": ["The ground state's runs didn't search the filling of the open d or f shell, so a state of lower energy, perhaps with a gap, may have been missed."]}, "values": {"gap's_slope_with_the_logarithm_of_the_volume_in_eV": null, "gap's_slope_with_pressure_in_meV_per_GPa": null, "least_direct_gap's_slope_with_the_logarithm_of_the_volume_in_eV": null, "growth_of_the_moments_for_1%_more_volume_in_%": -0.07, "bulk_modulus_under_hydrostatic_pressure_in_GPa": 150}, "structure": {"cell": {"a": 5.109, "c": 14.31}, "sites": [["Fe", "6c", 0, 0, 0.1493], ["Ti", "6c", 0, 0, 0.3535], ["O", "18f", 0.0147, 0.3658, 0.9211]], "relaxed_in": "revPBE", "starting_structure": "a measured one from the Crystallography Open Database"}, "notes_on_the_results": {"notes": ["Our DFT code calculated the response to pressure, in revPBE.", "Under pressure: with 2% less and more volume (steps of 0.02 in ln V), and the shape and atoms relaxed, in the same magnetic order, the pressure changes by +3.15 and −2.84 GPa, which is a bulk modulus of 150 GPa. Each 1% of volume changes a by 0.24% and c by 0.51%.", "The integral of the spin density's size, which is 0.81 μB per atom, changes by +0.16% when squeezed and by −0.11% when stretched, so d ln m/d ln V is −0.07. The net moment doesn't change."]}, "run_times": {"this_calculation": ["Our DFT code, revPBE relaxation in a fixed cell, 11 runs (20 atoms, 432 k-points, spin-polarised): from 48 s (1 step) to 8.5 min (8 steps) on 16 vCPUs, summing to 48 min."]}}